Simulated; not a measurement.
{"reaction": "Ge(vinyl)4 → Ge(vinyl)3 + vinyl", "what": "Loss of vinyl from tetravinylgermane as a radical, in the gas", "ligands": {"vinyl": "vinyl"}, "about": "Each species is calculated as one uncharged molecule in vacuum, in its lowest form found, whatever its form in a real solid, liquid or vapour. Molecules are chosen to fill series, and some have never been made.", "series": ["Loss of vinyl from M(vinyl)4 as a radical, in the gas", "Loss of X from GeX4 as a radical, in the gas", "Loss of vinyl from Ge(vinyl)Z3 as a radical, in the gas"], "method": {"program": "The DFT code, in Gaussian basis sets, with all electrons and scalar relativity (X2C).", "structures": "Shapes, conformers and spins were searched with the learned potential OrbMol-v2. The lowest few of each spin were then relaxed in PBE0-D3(BJ), which also gave the harmonic vibrations. That used x2c-TZVPPall on C and H, and the energies' basis on other atoms.", "energies": "Single points on those structures, each with a search for lower electronic states, in x2c-TZVPPall (quadruple zeta from K on) with added diffuse functions, and with no counterpoise correction. Open shells are unrestricted, and so is a singlet where that lowers it. Each species has the spin that is lowest in ωB97M-V, which is the main method. ωB97M(2) is a double hybrid.", "CCSD(T)": "On restricted Hartree–Fock orbitals, in x2c-TZVPPall, plus MP2's change on going to x2c-QZVPPall with added diffuse functions. Hf to Hg instead have cc-pwCVTZ-PP and cc-pwCVQZ-PP, with core potentials. The valence is correlated, with any shells just under it, and the rest is frozen. It isn't extrapolated to a complete basis.", "thermal_terms": "An ideal gas at 1 bar, of rigid rotors with PBE0-D3(BJ)'s unscaled harmonic vibrations. The entropy of modes under about 100 cm⁻¹ is damped by Grimme's formula. Only one conformer counts, so entropies and free energies of floppy molecules are rough. All the methods share these terms, and the spin–orbit shift.", "charges_and_bond_orders": "Intrinsic charges and spin populations come from the DFT code's own form of intrinsic atomic orbitals, and bond orders are Wiberg–Mayer indices in similar orbitals.", "spin_orbit_coupling": "Only degenerate radicals' first-order lowering is counted, from their PBE0 orbitals, or for a free atom from the DFT code's built-in PBE atom."}, "check_against_measurements": "This reaction counts as unchecked, as the check had too few cases like it. On 36 measured main-group bond enthalpies (nearly all to H, halogens or alkyls, and none of them to Ga or In), ωB97M-V is off by a mean of 10 kJ/mol (3.1%), and passes the marks that were set beforehand.", "check_of_the_search": "Of 139 random reactions that were searched again, with 2.5 times the effort and other random starts, 0 of 263 species and 2 of 32 saddles came out over 4 kJ/mol lower. The largest fall in a barrier was 41 kJ/mol (13%). The reaction enthalpies moved by a mean of 0.1 kJ/mol (0.04%). That leaves out 1 whose repeat hadn't ended.", "products_less_reactants": {"enthalpy_at_298_K_kJ_per_mol": {"ωB97M-V": 358.1, "PBE0-D3(BJ)": 339.9, "r²SCAN-D4": 316.7, "ωB97M(2)": 366.2, "CCSD(T)": 360.3}, "agreement": "The 5 values agree on its sign. They span 49 kJ/mol, or 14% of ωB97M-V's.", "its_parts_kJ_per_mol": {"ωB97M-V electronic energy": 373.2, "spin–orbit shift": 0.0, "PBE0-D3(BJ) zero-point energy": -18.3, "heating to 298 K": 3.3}, "PBE0-D3(BJ)_entropy_at_298_K_J_per_mol_K": 181, "ωB97M-V_Gibbs_energy_at_1_bar_kJ_per_mol": {"298 K": 304, "500 K": 267, "700 K": 229}, "D3(BJ)_dispersion's_part_of_PBE0's_value_kJ_per_mol": 13.0}, "the_broken_bond_in_PBE0-D3(BJ)": {"ligand": "vinyl", "distances_Å": {"Ge–C": 1.94}, "bond_order": 0.88, "relaxed_force_constant_N_per_m": 264, "ligand's_intrinsic_charge_e": -0.24, "ligand's_Bader_charge_e": -0.41, "electronic_energy_to_part_the_unrelaxed_fragments_kJ_per_mol": 378, "their_relaxation_afterwards_kJ_per_mol": {"the rest": -6, "the ligand": -17}}, "ceilings_on_the_rate": {"method": "A rough ceiling, as no path was searched: the equilibrium constant, times the rate at which the two products would rejoin if every collision of hard spheres 5 Å across did so, and at most kT/h. A barrier to rejoining, a change of spin or the need to line up makes the real rate lower, perhaps by powers of ten. It's the forward rate alone, in the high-pressure limit, so a small molecule at a reactor's pressure can be far slower, and a surface far faster. The rates aren't checked against measurements, and an error of 10 kJ/mol changes one 8-fold at 300 °C. The methods share their entropies, whose error can be tenfold too, and isn't in the spread.", "200 °C": {"log10_of_the_rate_per_s": {"ωB97M-V": -20.1, "PBE0-D3(BJ)": -18.1, "r²SCAN-D4": -15.5, "ωB97M(2)": -21.0, "CCSD(T)": -20.3}, "spread_across_methods_in_powers_of_ten": 5.5, "in_ωB97M-V": {"set_by": "the products' parting", "ΔH_kJ_per_mol": 358, "log10_of_the_prefactor_of_exp(−ΔH/RT)_per_s": 19.4}}, "300 °C": {"log10_of_the_rate_per_s": {"ωB97M-V": -13.2, "PBE0-D3(BJ)": -11.5, "r²SCAN-D4": -9.4, "ωB97M(2)": -13.9, "CCSD(T)": -13.4}, "spread_across_methods_in_powers_of_ten": 4.5, "in_ωB97M-V": {"set_by": "the products' parting", "ΔH_kJ_per_mol": 357, "log10_of_the_prefactor_of_exp(−ΔH/RT)_per_s": 19.3}}, "400 °C": {"log10_of_the_rate_per_s": {"ωB97M-V": -8.3, "PBE0-D3(BJ)": -6.9, "r²SCAN-D4": -5.1, "ωB97M(2)": -9.0, "CCSD(T)": -8.5}, "spread_across_methods_in_powers_of_ten": 3.8, "in_ωB97M-V": {"set_by": "the products' parting", "ΔH_kJ_per_mol": 356, "log10_of_the_prefactor_of_exp(−ΔH/RT)_per_s": 19.3}}}, "species": [{"species": "Ge(vinyl)4", "name": "tetravinylgermane", "formula": "C8H12Ge", "spin": "singlet", "starts_relaxed": {"by the learned potential": 48, "by DFT, until clearly higher": 2}, "in_PBE0-D3(BJ)": {"bonds_to_the_centre": [{"ligand": "vinyl", "count": 4, "distances_Å": {"Ge–C": 1.938}, "bond_order": 0.89, "relaxed_force_constant_N_per_m": 266, "ligand's_intrinsic_charge_e": -0.24}], "angles_degrees": {"C–Ge–C": [109, 110]}, "centre's_charge_e": {"intrinsic": 0.96, "Bader": 1.65}, "dipole_moment_D": 0.17, "highest_filled_level_eV": -7.58, "orbital_gap_eV": 7.02, "zero_point_energy_kJ_per_mol": 445.2, "entropy_at_298_K_J_per_mol_K": 464, "strongest_harmonic_infrared_bands_[cm⁻¹,km/mol]": [[539, 50], [571, 66], [609, 105], [996, 72], [3123, 71]], "atoms_Å": "Ge 0.000 0.000 0.000; C 0.291 -1.942 2.112; C -0.383 -1.603 1.019; H 0.067 -2.848 2.669; H 1.098 -1.327 2.498; H -1.182 -2.254 0.672; C 1.574 -1.676 -1.744; C 0.990 -0.494 -1.593; H 1.521 -2.439 -0.973; H 2.129 -1.935 -2.641; H 1.066 0.241 -2.392; C -1.847 2.183 -0.386; C -1.654 0.875 -0.503; H -1.080 2.841 0.011; H -2.778 2.658 -0.683; H -2.456 0.262 -0.909; C 2.349 1.444 0.839; C 1.063 1.212 1.073; H 2.873 0.968 0.016; H 2.936 2.116 1.459; H 0.582 1.707 1.913"}}, {"species": "Ge(vinyl)3", "name": "trivinylgermanium", "formula": "C6H9Ge", "spin": "doublet", "⟨S²⟩_in_ωB97M-V": 0.765, "starts_relaxed": {"by the learned potential": 48, "by DFT, until clearly higher": 3}, "in_PBE0-D3(BJ)": {"bonds_to_the_centre": [{"ligand": "vinyl", "count": 3, "distances_Å": {"Ge–C": 1.914}, "bond_order": 0.98, "relaxed_force_constant_N_per_m": 249, "ligand's_intrinsic_charge_e": -0.23}], "angles_degrees": {"C–Ge–C": [115]}, "centre's_charge_e": {"intrinsic": 0.7, "Bader": 1.22}, "centre's_intrinsic_spin_population": 0.73, "dipole_moment_D": 0.41, "highest_filled_level_eV": -4.99, "orbital_gap_eV": 2.68, "zero_point_energy_kJ_per_mol": 330.8, "entropy_at_298_K_J_per_mol_K": 411, "strongest_harmonic_infrared_bands_[cm⁻¹,km/mol]": [[497, 38], [962, 94], [1010, 33], [1029, 35], [3133, 30]], "atoms_Å": "Ge 0.000 0.000 0.000; C 2.672 -1.083 0.106; C 1.910 -0.010 -0.113; H 3.756 -1.025 0.086; H 2.250 -2.062 0.306; H 2.397 0.943 -0.299; C -0.236 2.117 -1.946; C -0.866 1.192 -1.222; H 0.844 2.221 -1.939; H -0.778 2.808 -2.584; H -1.951 1.147 -1.267; C -1.988 -2.055 -0.387; C -0.801 -1.733 0.127; H -2.426 -3.037 -0.240; H -2.569 -1.358 -0.982; H -0.274 -2.476 0.722"}}, {"species": "vinyl", "name": "vinyl radical", "formula": "C2H3", "smiles": "[CH]=C", "spin": "doublet", "⟨S²⟩_in_ωB97M-V": 0.762}], "run_times": ["search over shapes, conformers and spins, with the learned potential OrbMol-v2, 3 runs (5 to 21 atoms): 14 to 307 s each on 4 vCPUs (AMD EPYC).", "PBE0-D3(BJ) relaxations and vibrations, in the DFT code, 2 runs (16 to 21 atoms): 230 to 363 s each on 8 vCPUs (AMD EPYC).", "single points in four functionals, with PBE0's charges and bond orders, in the DFT code, 2 runs (16 to 21 atoms): 96 to 115 s each on 8 vCPUs (AMD EPYC).", "PBE0-D3(BJ) relaxations and vibrations, in the DFT code (5 atoms): 19 s on 4 vCPUs (AMD EPYC).", "single points in four functionals, with PBE0's charges and bond orders, in the DFT code (5 atoms): 16 s on 4 vCPUs (AMD EPYC).", "CCSD(T) in a triple-zeta basis, and MP2 in a quadruple-zeta one, in the DFT code (21 atoms): 407 s on 32 vCPUs (Intel Xeon).", "CCSD(T) in a triple-zeta basis, and MP2 in a quadruple-zeta one, in the DFT code (16 atoms): 1,079 s on 16 vCPUs (AMD EPYC).", "CCSD(T) in a triple-zeta basis, and MP2 in a quadruple-zeta one, in the DFT code (5 atoms): 8 s on 4 vCPUs (AMD EPYC).", "PBE0-D3(BJ) single points of the two unrelaxed fragments, in the DFT code (16 atoms): 8 s on 8 vCPUs (AMD EPYC)."]}